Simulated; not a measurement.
{"formula": "Cu3ZnGa", "space_group": "Cmcm", "property": "orbital make-up of the electronic states", "method": {"name": "r²SCAN, with Löwdin's projections of the states", "program": "our DFT code", "known_error": "In our tests on 61 crystals, our DFT code and VASP agreed within 0.05 eV on a centre and 1 point on a share nine times in ten, but another choice of orbitals often changes a share by 10 to 60% of itself, and typically moves a centre by 0.1 eV, or by 0.3 for an early metal's d and 0.7 for a metal's p."}, "notes": ["Our DFT code projects the states on free atoms' orbitals, made orthogonal by Löwdin's method, and our own script averages over energy, so counts and shares are approximate.", "A shell's centre is the mean energy of the middle 80% of its filled states, over all its element's atoms, and its marks are the means around their 10% and 90% points. Its count includes its share of the bonds, so a formally empty shell has one too.", "In our tests against measurement (in arXiv:1505.05245 and arXiv:2007.11150), r²SCAN put the d states of Zn and Cd 1.6 to 3.2 eV too high.", "Energies are from the Fermi level, and states are counted down to −12 eV, or −17 for Zn 3d, Ga 4s and Ga 4p. A shell may have gaps between its marks, so its centre is a mean and needn't be a level. Weight in a distant band can pull a mark far out, and the centre too.", "Densities of states are of both spins, and are converged to about 5%, except beside narrow peaks and in dips. Those at the Fermi level are averaged over about 0.1 eV, so beside a steep edge they take in its tail.", "The rest of the states lies in shells that aren't named, such as most elements' outer s, or in no orbital, as between the atoms. Most metals' empty p shells aren't projected on, so their neighbours' counts and shares take in part of that weight."], "structure": {"cell": {"a": 4.13, "b": 11.727, "c": 5.331}, "sites": [["Cu", "4c", 0, 0.001, 0.25], ["Cu", "8f", 0, 0.1845, 0.5019], ["Zn", "4c", 0, 0.3775, 0.25], ["Ga", "4c", 0, 0.6223, 0.25]], "relaxed_in": "r²SCAN", "starting_structure": "a calculated one from the Alexandria database"}, "values": {"filled_shells": {"Cu 3d": {"electrons_per_atom": 9.8, "centre_eV": -3.29, "lower_mark_eV": -4.5, "upper_mark_eV": -2.2}, "Zn 3d": {"electrons_per_atom": 10.0, "centre_eV": -7.63, "lower_mark_eV": -7.8, "upper_mark_eV": -7.1}, "Ga 4s": {"electrons_per_atom": 1.4, "centre_eV": -6.79, "lower_mark_eV": -9.7, "upper_mark_eV": -1.4}, "Ga 4p": {"electrons_per_atom": 3.0, "centre_eV": -3.67, "lower_mark_eV": -7.5, "upper_mark_eV": -0.5}}, "states_at_the_fermi_level_per_eV_per_atom": 0.28, "mean_states_per_eV_per_atom_in_ranges_from_the_fermi_level": {"−1.5 to 0 eV": 0.36, "−0.3 to 0 eV": 0.32, "0 to 0.3 eV": 0.27, "0 to 1.5 eV": 0.23}, "shares_at_the_fermi_level_percent": {"Ga 4p": 34, "Cu 3d": 20, "Ga 4s": 5, "Zn 3d": 1, "the rest": 39}, "states_at_the_fermi_level_per_eV_per_atom_of_its_element": {"Cu 3d": 0.097, "Zn 3d": 0.011, "Ga 4s": 0.077, "Ga 4p": 0.49}}, "ground_state": {"method": "r²SCAN", "program": "our DFT code", "energy_above_hull_meV_per_atom": 55, "magnetic_order": "none"}, "notes_on_the_results": {"notes": ["Within 1.5 eV of the Fermi level the density of states, per eV and atom and averaged over about 0.1 eV, is highest (0.41) at −1.45 eV. Within 1.5 eV of the Fermi level it is lowest (0.16) at the upper end of that range."]}, "run_times": {"this_property": ["Our DFT code, r²SCAN single point with density of states (10 atoms, 567 k-points, 3,757-point k-mesh for the density of states): 53 s on 16 vCPUs (Intel Xeon)."]}}